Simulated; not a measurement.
{"material": "amorphous Si₅₂La₂₅Mg₂₃ oxide", "nominal_atomic_percent": {"La": 9.45, "Mg": 8.7, "O": 62.19, "Si": 19.66}, "how_its_cells_were_made": "The learned potential PET-MAD-S 1.6 cooled 6 melts of about 102 atoms (starting temperature 3800 to 4400 K) at 83 to 97 K/ps, with its pressure corrected to DFT's, to 45% of their starting temperature, and then to 300 K in a few ps. VASP, in r²SCAN+rVV10 without spin, then relaxed each glass's atoms and volume at 0 K. Springs kept the hot anions from pairing. So fast a quench leaves more disorder than a real glass has, and the composition may really crystallise or unmix.", "cell": "Number 3 of 6. One cell's values scatter about the glass's.", "atoms_in_the_cell": {"La": 10, "Mg": 9, "O": 64, "Si": 20}, "structure": {"method": "A learned potential's quench, last relaxed in r²SCAN+rVV10 by our DFT code.", "cubic_cell_side_angstrom": 11.083, "positions_angstrom": {"La": [[5.85, 1.53, 0.93], [0.08, 8.78, 2.74], [2.6, 2.29, 9.15], [3.17, 3.62, 2.89], [4.55, 10.45, 3.91], [7.1, 3.66, 8.31], [3.36, 6.69, 8.66], [5.58, 6.3, 5.28], [11.06, 1.4, 3.79], [5.74, 6.01, 1.27]], "Mg": [[7.34, 7.68, 9.78], [0.86, 3.79, 6.26], [3.12, 8.41, 0.82], [2.19, 9.68, 7.77], [4.44, 3.5, 6.54], [0.07, 4.94, 3.13], [10.61, 0.98, 7.84], [7.71, 0.31, 3.39], [0.82, 9.03, 10.47]], "O": [[8.27, 8.34, 4.42], [3.41, 6.44, 0.2], [1.44, 5.41, 10.08], [7.02, 2.72, 5.82], [2.95, 0.95, 4.9], [1.25, 3.61, 4.18], [3.83, 5.99, 3.3], [5.37, 10.52, 7.86], [11.08, 10.0, 4.81], [2.62, 0.52, 7.58], [2.0, 8.36, 9.14], [6.84, 0.92, 9.31], [9.94, 3.45, 2.82], [6.91, 6.56, 3.2], [2.34, 10.12, 0.25], [2.64, 2.94, 6.77], [2.54, 8.5, 2.71], [8.85, 1.76, 7.44], [3.81, 0.62, 1.94], [8.36, 0.09, 0.03], [0.46, 1.14, 9.57], [10.42, 1.21, 1.01], [0.16, 3.38, 10.86], [0.22, 10.25, 7.5], [7.98, 9.4, 9.1], [8.26, 5.9, 5.18], [4.16, 8.1, 4.65], [9.82, 6.61, 3.12], [1.11, 7.51, 0.68], [4.91, 3.69, 1.28], [7.92, 1.96, 1.93], [6.8, 10.44, 4.95], [8.21, 3.28, 10.2], [6.05, 10.16, 10.82], [0.61, 1.64, 6.2], [1.53, 5.09, 1.72], [8.9, 1.2, 4.72], [1.87, 1.68, 0.59], [10.49, 9.65, 0.49], [4.96, 3.82, 4.69], [5.16, 5.13, 7.28], [7.32, 3.85, 3.52], [1.31, 11.02, 2.51], [7.29, 8.06, 0.67], [5.55, 7.9, 8.93], [0.14, 7.96, 6.43], [9.87, 5.39, 10.22], [9.53, 3.53, 5.66], [1.55, 6.96, 4.41], [3.84, 8.6, 7.17], [5.09, 2.19, 7.83], [10.84, 5.53, 5.74], [2.06, 5.96, 6.79], [9.36, 10.6, 2.58], [8.69, 5.15, 7.58], [6.52, 8.44, 6.54], [8.21, 4.68, 1.29], [6.44, 10.37, 2.22], [0.36, 3.88, 8.28], [7.22, 5.71, 10.21], [9.0, 9.59, 6.47], [4.91, 8.41, 1.49], [5.86, 1.56, 3.62], [4.32, 1.05, 9.94]], "Si": [[3.05, 7.37, 3.73], [7.41, 10.58, 9.96], [8.44, 4.77, 10.76], [8.6, 2.18, 5.93], [5.32, 0.83, 8.68], [0.34, 1.81, 11.03], [8.42, 3.42, 2.36], [0.95, 6.67, 5.91], [5.35, 8.9, 7.68], [0.08, 4.53, 9.71], [7.66, 9.27, 5.62], [8.38, 6.83, 3.81], [9.6, 10.87, 1.01], [2.24, 1.4, 6.26], [2.36, 0.23, 1.32], [6.28, 2.92, 4.34], [9.29, 5.08, 6.13], [1.83, 6.08, 0.49], [10.62, 9.49, 6.26], [6.24, 9.21, 1.09]]}}, "density": {"method": "The volume that VASP's r²SCAN+rVV10 gave after the learned potential's quench.", "known_error": "It was 4% from the measured density (root mean square) in 45 oxide glasses and dense films.", "g_per_cm3": 3.9}, "thermal_conductivity": {"method": "Calculated by the harmonic theory of Allen and Feldman, in r²SCAN+rVV10 without spin, by our plane-wave PAW DFT code. That relaxed the cell's atoms again at its volume, to 0.003 eV/Å, and found its force constants by perturbation theory, at 500 eV and Γ. They were interpolated to 4×4×4 wavevectors, with the long-ranged forces of the Born charges. A mode's diffusivity sums its couplings to the others by the heat flux, and we gave that sum's delta function a Gaussian's standard deviation of 1.2 meV, which is four spacings of the lower half of the modes. The modes have Bose–Einstein statistics, and the structure is frozen at every temperature. Anharmonicity, the long free paths of sound waves, any electrons' heat and a film's interfaces are left out.", "known_error": "It usually reads low, and it failed its check on films. For about 55 bulk oxide glasses at room temperature, it gave a median 0.8 of the measured value, and 0.65 to 1.1 for eight in ten. About a quarter of those were measured as diffusivities, which we multiplied by our own heat capacities. For 19 oxide and nitride films the median was 0.8 too, but that range was 0.5 to 1.6, and it predicted the changes between one laboratory's films no better than assuming none. In–Zn and In–Ga–Zn oxides read 0.45 to 0.75, and no oxide of Hf or Zr could be checked. Other temperatures are nearly unchecked, and the cold values can be much lower still, as Si₃N₄'s was at 100 K.", "at_300_k_w_per_m_k": 0.757, "along_x_y_and_z_at_300_k_w_per_m_k": [0.74, 0.811, 0.721], "by_temperature_w_per_m_k": {"100 K": 0.387, "150 K": 0.536, "200 K": 0.637, "250 K": 0.707, "300 K": 0.757, "400 K": 0.823, "500 K": 0.862, "600 K": 0.886}}, "dielectric_response": {"method": "Perturbation theory in r²SCAN+rVV10 by our DFT code, on a shifted 2×2×2 mesh, with the ions' part from the harmonic modes at Γ. One soft mode can dominate that part in a cell.", "known_error": "These weren't themselves checked against measurements. In 356 oxide cells both constants were a median 2% above those of a method in VASP, whose static constant erred by about 25% against measured oxides. That one was 1.6 to 1.8 times too high for five of nine films with much La or Zr, and only 0.4 to 0.6 of the four highest measured constants, those of Nb₂O₅, SrTa₂O₆, LaLuO₃ and a bismuth borate.", "electronic_dielectric_constant": 2.99, "static_dielectric_constant": 10.7, "mean_born_charges_e": {"La": 3.91, "Mg": 2.05, "O": -1.89, "Si": 3.16}}, "run_times": ["r²SCAN+rVV10 relaxation, perturbation theory with a field and Allen–Feldman sums in our DFT code (103 atoms): 493 s on 16 vCPUs (AMD EPYC)."]}